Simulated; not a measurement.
{"formula": "FeGa3", "space_group": "P4_2/mnm", "property": "sound speeds, the Debye temperature, and rough estimates of the thermal conductivity", "method": {"name": "Christoffel's equation for sound, starting from the crystal as relaxed in r²SCAN", "program": "VASP 6.6.1", "in_general": "The elastic constants, from strained cells in the ground state's own method, give the speeds and the Debye temperature. Cahill's model gives the conductivity of a glass, and Slack's formula a rough one for the crystal, with no scattering calculated and the anharmonicity guessed from Poisson's ratio. In our test on 51 measured crystals, with r²SCAN's elastic constants, Slack's was typically off by a factor of 2.6, either way. The ground state's own program gives the stresses. Our own scripts fit the elastic constants to them, and apply the published formulas."}, "structure": {"cell": {"a": 6.184, "c": 6.498}, "sites": [["Fe", "4f", 0.1569, 0.1569, 0], ["Ga", "4c", 0, 0.5, 0], ["Ga", "8j", 0.3446, 0.3446, 0.2637]], "relaxed_in": "r²SCAN", "starting_structure": "a measured one from the Crystallography Open Database"}, "values": {"longitudinal_sound_speed_of_a_polycrystal_in_km/s": null, "shear_sound_speed_of_a_polycrystal_in_km/s": null, "Debye_mean_of_the_sound_speeds_in_km/s": null, "highest_sound_speed_in_any_direction_in_km/s": null, "lowest_sound_speed_in_any_direction_in_km/s": null, "acoustic_impedance_of_a_polycrystal_in_MRayl": null, "Debye_temperature_from_the_elastic_constants_in_K": null, "least_lattice_thermal_conductivity_at_300_K_by_Cahill's_model_in_W/(m_K)": null, "lattice_thermal_conductivity_at_300_K_by_Slack's_formula_in_W/(m_K)": null}, "notes_on_the_results": {"notes": ["Sound, from the elastic constants by VASP's r²SCAN: not settled, since a strained cell's calculation failed."]}, "run_times": {"this_calculation": ["The learned potential PET-OMat, finite-difference Hessian to precondition DFT's relaxation (16 atoms): 10 s on 4 vCPUs (AMD EPYC).", "VASP, r²SCAN relaxation in a fixed cell for the elastic constants, with its SCF unconverged, 2 runs (16 atoms, 200 k-points): 2.1 to 2.3 h each on 32 vCPUs (AMD EPYC).", "VASP, check of an input that wasn't run for the elastic constants, unfinished: 2 s on 32 vCPUs (AMD EPYC).", "Together these used 141 vCPU-hours."]}}